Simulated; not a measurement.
{"formula": "Bi2GeO5", "space_group": "Pnma", "property": "vacancy", "of": {"defect": "O vacancy", "charge": 0}, "method": {"name": "r²SCAN supercell, relaxed in a fixed cell", "program": "dft", "known_error": "In 25 pure metals the vacancy's energy was 0.3 eV from the measured one on average and up to 1.1 eV off, and O's in twelve oxides 0.8 eV and up to 1.9; no alloy or metallic compound was checked, and of magnetic compounds only two oxides, whose O vacancies were 0.3 and 0.9 eV too high."}, "notes": ["Only the neutral defect was calculated, though in a crystal with a gap a charged one may cost less.", "An element's sites are numbered in the order in which the structure lists them.", "The values leave out spin–orbit coupling.", "The remaining notes are on the crystal's structure and ground state.", "A real form can lie above another if it is made at high pressure or temperature. DFT can also misrank two forms, as r²SCAN puts rutile above anatase, and hcp Co above bcc.", "With spin–orbit coupling a gap in r²SCAN is usually too narrow, so it needn't be nearer the real one than the gap without."], "caution": "The crystal's structure or ground state is in some doubt; see the notes after the results.", "values": {"formation_energy_with_its_atom_put_in_its_element_eV": null, "element_as": null, "change_of_net_moment_muB": null}, "structure": {"cell": {"a": 11.172, "b": 3.924, "c": 10.954}, "sites": [["Bi", "4c", 0.0678, 0.25, 0.2123], ["Bi", "4c", 0.1425, 0.25, 0.5448], ["Ge", "4c", 0.2124, 0.25, 0.8569], ["O", "4c", 0.0091, 0.25, 0.3963], ["O", "4c", 0.0636, 0.25, 0.8098], ["O", "4c", 0.2549, 0.25, 0.0148], ["O", "4c", 0.2611, 0.25, 0.369], ["O", "4c", 0.3199, 0.25, 0.7363]], "relaxed_in": "r²SCAN", "starting_structure": "a calculated one from the Materials Project"}, "ground_state": {"method": "r²SCAN", "program": "dft", "energy_above_hull_meV_per_atom": 52, "magnetic_order": "none"}, "notes_on_the_results": {"notes": ["Its energy isn't settled. Of the 54 atoms over 5.0 Å away, it moves 1 by more than the 0.5 Å that is allowed. The largest such move is O's 0.58 Å, so the supercell may be too small for it, or the crystal unstable. The crystal itself has a lower form, into which the defect lets it relax. With the atom put back, the supercell of 96 atoms relaxes to 5 meV per atom under the crystal, or 0.51 eV in all. There O has moved furthest, by 0.57 Å, and to within 0.1 Å the space group is Pm. In a supercell of 96 atoms that repeats every 11.0 Å, the calculation gave 3.21 eV for the vacancy on O2, against O₂ molecules. The vacancy is set against the supercell relaxed without it, which lies 0.51 eV under the undistorted crystal. A lone vacancy's energy in this crystal may be very different, so nothing here counts as a value. A learned potential (PET-OMat) finds the crystal itself ready to distort, as DFT does, so DFT started from the undistorted crystal. Other minima weren't looked for, and one may be lower.", "The remaining notes are on the crystal's structure and ground state.", "Another structure of this formula, one from the Materials Project in space group Cmc2_1, lies 44 meV per atom below the crystal.", "The ground state's band edges weren't searched for again with spin–orbit coupling, so its gap with that may be too wide.", "Without spin–orbit coupling, a wide gap in r²SCAN of an oxide of Bi is typically within about 10% of the measured edge of absorption."]}, "run_times": {"this_property": ["The learned potential PET-OMat, relaxations of a supercell with a vacancy (95 atoms, 5 defect positions): 1.9 min on 16 vCPUs (Intel Xeon).", "r²SCAN relaxation in a fixed cell, 6 runs (4 k-points): from 35 s (95 atoms, 10 steps) to 3.3 min (95 atoms, 11 steps) on 16 vCPUs, summing to 7.0 min.", "r²SCAN single point, 13 runs: from 11 s (32 atoms, 81 k-points) to 82 s (96 atoms, 3×3×3 k-mesh) on 16 vCPUs (AMD EPYC), summing to 8.7 min.", "Together these used 4.7 vCPU-hours.", "Its runs, timed or not, include those on the perfect crystal, but not any shared ones behind its element's energy."]}}